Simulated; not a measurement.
{"material": "amorphous SiO₂/largely crystalline HfO₂ with an oxide layer of 75% Zr and 25% Lu", "family": "dipole layers between amorphous silica and largely crystalline hafnia", "design": {"dopant": "Zr", "codopant": "Lu", "share": 25}, "added_cations_1e14_per_cm2": {"Lu": 1.81, "Zr": 5.44}, "method": "Learned potentials made this structure. NEP89 quenched the two films, and PET-MAD relaxed them, and then, with every mass set to 25 u, melted the middle of the stack at 5000 K, held it at 3200 K for 4.5 ps, cooled it to 1400 K in 9 ps and then to 100 K, and relaxed it. r²SCAN at 500 eV (PAW, Γ point, dipole correction) then relaxed it for up to 12 steps, towards 0.12 eV/Å. Atoms tagged 0 stayed where the potentials put them, and those tagged 2 moved as one body. The undoped stacks' and crystalline oxides' values were calculated beforehand in the DFT code, with the same PAW files. A threshold shift is the vacuum step of a blank, which is the same stack with a layer of HfO₂, less this stack's.", "check_against_measurements": "This method missed its check: for six elements, differences between mean shifts were 0.32 V off, where 0.25 was allowed and predicting no change gives 0.44. That supports a large change's direction, and not its size. The other quantities are unchecked. No measured shift was compared for Lu. No measured shift was compared for Zr.", "limits": "There is no silicon channel, gate metal or fixed charge, and the layer was put at the interface by hand. The potentials have no explicit long-range electrostatics. PET-MAD's energies favour large dipoles more than r²SCAN's do, so it probably exaggerates differences between layers. The slab's free faces can set its gap. The melt's height is fixed by an assumed volume for each oxide, which the added thickness mostly repeats.", "note": "This is one small glass. Its step scatters from glass to glass by 0.6 to 1.2 V, depending on the layer, so only the mean of many is a prediction. A state's shares are as the DFT code divides it among the atoms, and another division would give other shares.", "zero_of_the_shifts": "The blank only adds HfO₂ to HfO₂, which should shift nothing, yet its vacuum step lies 0.26 ± 0.05 V from that of the stack with no layer, for an unknown cause. So the zero of these shifts is unsure by about that much, and those from the blank were mostly more negative than the measured ones. This layer's mean shift is negative from the blank and positive from the stack with no layer, so the calculation doesn't show which way it moves a threshold.", "threshold_shift_of_all_cells_V": {"mean": -0.093, "standard_error": 0.061, "cells": 127, "mean_from_the_stack_with_no_layer": 0.165}, "r2SCAN": {"vacuum_step_hafnia_less_silica_eV": -0.636, "slab_gap_eV": 3.257, "highest_filled_state_shares": {"Si": 0.0, "O": 0.93, "Hf": 0.05, "Zr": 0.02, "Lu": 0.0}, "lowest_empty_state_shares": {"Si": 0.03, "O": 0.29, "Hf": 0.0, "Zr": 0.68, "Lu": 0.0}, "threshold_shift_V": -1.216, "largest_force_left_eV_per_angstrom": 0.242, "dopants": {"Lu": {"effective_coordination_number": 5.34, "oxygen_bond_angstrom": 2.202, "share_of_its_oxygens_on_Si": 0.5, "share_of_its_oxygens_on_Hf": 0.58}, "Zr": {"effective_coordination_number": 4.61, "oxygen_bond_angstrom": 2.056, "share_of_its_oxygens_on_Si": 0.3, "share_of_its_oxygens_on_Hf": 0.63}}, "Si_O_Si_bridges": 40, "oxygens_on_one_Si": 16, "O_O_bonds": 0}, "structure_from_the_learned_potentials": {"cell_angstrom": [10.5, 10.5, 29.0], "elements": "Si Si Si O O O O O Si O O O O O O O O O Si O Si O O O Si O O O O O Si O Si O O Si Si O Si Si Si O O O Si O O O Si O O Si O Si Si O O O O O O O O Si O O O Si Si O Si Si Hf O O Hf Hf O Hf O O O O O O Hf O Hf O Hf Hf O O Hf Hf O O O O Hf O O Hf O O O O Hf Hf Hf O Hf O O O O O Hf O O O O O Hf O Hf Hf O Hf O O O Hf O Hf O O O O O Hf O O O O O O Zr O O Zr Zr Zr O O O O O O O Lu O Zr O Zr Lu O", "tags": "10100011001001011011010010101011010110001111011001101101000110010101100012212221222112122222121212221112112111221111212111212122111122222121112111111111111111111111111", "positions_angstrom": [[4.733, 7.857, 11.518], [5.356, 6.507, 5.907], [5.566, 1.59, 9.244], [4.18, 5.397, 5.746], [1.628, 4.806, 5.675], [1.114, 8.47, 7.841], [4.71, 2.586, 10.172], [1.84, 2.975, 13.928], [8.049, 5.33, 6.119], [6.78, 2.412, 8.572], [10.416, 9.571, 12.575], [6.089, 2.103, 6.055], [2.906, 4.525, 7.971], [3.448, 2.979, 12.126], [0.042, 10.028, 6.043], [7.165, 3.411, 11.044], [5.424, 6.72, 12.417], [6.75, 5.894, 5.314], [2.814, 5.629, 9.169], [5.147, 9.352, 12.105], [1.043, 8.726, 6.249], [5.282, 7.916, 9.948], [2.514, 9.02, 5.69], [9.442, 9.755, 8.375], [0.437, 1.993, 9.516], [4.476, 9.098, 7.594], [3.105, 7.597, 11.543], [7.927, 3.803, 6.628], [2.283, 0.128, 12.058], [8.487, 1.21, 6.824], [8.703, 3.885, 10.702], [1.907, 2.706, 9.824], [0.017, 8.71, 8.999], [9.322, 4.13, 12.2], [3.513, 2.834, 6.034], [0.861, 10.147, 11.44], [7.849, 9.828, 14.287], [0.571, 7.324, 5.589], [4.574, 1.642, 6.407], [4.758, 7.742, 8.427], [3.253, 3.231, 10.545], [0.22, 0.919, 10.681], [6.141, 0.478, 10.304], [5.462, 1.522, 12.658], [0.358, 5.767, 6.028], [9.663, 2.944, 9.783], [0.969, 9.073, 10.239], [5.62, 6.753, 7.49], [9.351, 6.058, 8.554], [1.534, 5.951, 10.128], [8.704, 5.179, 9.745], [4.083, 9.208, 6.013], [3.695, 4.792, 10.286], [8.661, 4.291, 13.693], [9.804, 0.37, 7.247], [9.648, 7.422, 9.342], [4.896, 7.964, 5.288], [0.142, 5.61, 7.649], [4.504, 1.344, 8.011], [7.494, 10.484, 12.778], [2.331, 5.348, 12.664], [0.369, 1.413, 7.951], [4.37, 0.25, 5.589], [2.492, 4.49, 14.01], [9.456, 5.36, 5.292], [9.144, 5.754, 14.342], [3.315, 7.041, 8.594], [1.856, 6.522, 11.658], [6.102, 0.163, 11.946], [8.207, 6.273, 7.44], [3.06, 4.377, 6.347], [7.349, 2.369, 7.036], [4.895, 4.07, 16.3], [9.789, 5.231, 23.656], [6.293, 8.038, 23.711], [9.599, 7.79, 18.609], [1.043, 9.189, 23.28], [9.791, 10.48, 23.657], [8.04, 3.938, 23.285], [4.908, 8.422, 18.456], [1.041, 7.719, 21.889], [1.04, 5.194, 21.698], [2.79, 5.231, 23.651], [8.705, 6.682, 17.111], [1.54, 5.051, 15.221], [2.791, 1.355, 22.181], [7.714, 8.636, 18.531], [8.043, 9.188, 23.284], [6.288, 2.788, 23.712], [6.29, 1.352, 22.186], [1.04, 3.939, 23.279], [8.039, 2.467, 21.898], [4.801, 3.338, 18.201], [2.792, 6.605, 22.181], [7.816, 4.398, 19.794], [4.549, 10.444, 21.699], [6.252, 0.486, 19.984], [2.792, 8.041, 23.707], [4.546, 5.195, 21.7], [4.541, 3.938, 23.282], [2.57, 3.793, 19.413], [2.891, 6.329, 20.004], [0.894, 10.481, 19.483], [8.042, 7.718, 21.895], [9.821, 1.153, 20.072], [1.461, 0.651, 14.916], [8.04, 5.191, 21.701], [4.585, 4.779, 19.615], [10.365, 5.77, 16.176], [9.864, 7.963, 13.574], [4.544, 7.719, 21.893], [9.789, 1.352, 22.184], [2.546, 9.042, 19.448], [6.39, 6.097, 19.646], [9.797, 9.215, 19.992], [4.382, 5.917, 17.811], [8.04, 10.442, 21.702], [8.15, 0.01, 19.454], [6.29, 5.229, 23.658], [6.166, 3.585, 20.322], [2.812, 8.757, 16.554], [7.55, 4.192, 17.867], [1.039, 10.444, 21.697], [1.038, 9.5, 15.951], [9.794, 8.04, 23.707], [4.448, 10.071, 19.61], [4.545, 9.189, 23.282], [1.039, 2.468, 21.89], [2.992, 7.474, 18.254], [8.994, 3.087, 14.717], [4.372, 0.528, 17.819], [8.225, 1.182, 17.815], [6.292, 6.602, 22.185], [4.542, 2.469, 21.892], [9.79, 6.603, 22.183], [6.292, 10.479, 23.66], [2.792, 10.481, 23.65], [10.124, 3.948, 16.898], [2.789, 2.791, 23.705], [5.73, 7.975, 15.934], [3.114, 2.168, 18.264], [2.857, 1.013, 20.025], [9.791, 2.79, 23.709], [6.264, 5.557, 16.08], [9.372, 9.799, 14.867], [4.073, 0.132, 14.667], [7.008, 4.469, 13.486], [0.836, 4.931, 19.604], [6.2, 2.716, 15.849], [4.123, 4.401, 14.335], [2.93, 1.239, 13.523], [8.024, 2.757, 16.66], [6.432, 6.979, 17.627], [0.476, 7.698, 15.2], [7.812, 8.191, 13.823], [0.262, 9.298, 17.746], [1.32, 1.255, 17.781], [2.988, 2.998, 16.426], [9.8, 3.824, 19.773], [6.779, 10.333, 15.365], [6.45, 6.611, 14.257], [0.462, 7.016, 12.253], [4.97, 9.841, 16.176], [9.792, 6.415, 20.047], [5.633, 3.459, 12.294], [0.971, 2.6, 15.877], [0.95, 6.456, 17.914]]}, "structure_after_r2SCAN": {"cell_angstrom": [10.5, 10.5, 29.0], "elements": "Si Si Si O O O O O Si O O O O O O O O O Si O Si O O O Si O O O O O Si O Si O O Si Si O Si Si Si O O O Si O O O Si O O Si O Si Si O O O O O O O O Si O O O Si Si O Si Si Hf O O Hf Hf O Hf O O O O O O Hf O Hf O Hf Hf O O Hf Hf O O O O Hf O O Hf O O O O Hf Hf Hf O Hf O O O O O Hf O O O O O Hf O Hf Hf O Hf O O O Hf O Hf O O O O O Hf O O O O O O Zr O O Zr Zr Zr O O O O O O O Lu O Zr O Zr Lu O", "tags": "10100011001001011011010010101011010110001111011001101101000110010101100012212221222112122222121212221112112111221111212111212122111122222121112111111111111111111111111", "positions_angstrom": [[4.649, 7.908, 11.473], [5.356, 6.507, 5.907], [5.547, 1.615, 9.236], [4.18, 5.397, 5.746], [1.628, 4.806, 5.675], [1.114, 8.47, 7.841], [4.674, 2.623, 10.138], [1.598, 3.154, 13.768], [8.049, 5.33, 6.119], [6.78, 2.412, 8.572], [10.42, 9.65, 12.591], [6.089, 2.103, 6.055], [2.906, 4.525, 7.971], [3.406, 2.999, 12.101], [0.042, 10.028, 6.043], [7.118, 3.455, 10.983], [5.32, 6.744, 12.345], [6.75, 5.894, 5.314], [2.789, 5.639, 9.147], [5.06, 9.393, 12.071], [1.043, 8.726, 6.249], [5.273, 7.944, 9.936], [2.514, 9.02, 5.69], [9.442, 9.755, 8.375], [0.392, 2.017, 9.498], [4.476, 9.098, 7.594], [3.016, 7.685, 11.463], [7.927, 3.803, 6.628], [2.25, 0.228, 11.954], [8.487, 1.21, 6.824], [8.664, 3.886, 10.673], [1.857, 2.728, 9.815], [0.017, 8.71, 8.999], [9.288, 4.06, 12.184], [3.513, 2.834, 6.034], [0.824, 10.212, 11.413], [7.695, 9.857, 14.223], [0.571, 7.324, 5.589], [4.574, 1.642, 6.407], [4.758, 7.742, 8.427], [3.21, 3.249, 10.524], [0.121, 0.948, 10.655], [6.091, 0.476, 10.26], [5.506, 1.579, 12.58], [0.358, 5.767, 6.028], [9.613, 2.969, 9.719], [0.938, 9.111, 10.238], [5.62, 6.753, 7.49], [9.351, 6.058, 8.554], [1.47, 6.012, 10.015], [8.701, 5.213, 9.764], [4.083, 9.208, 6.013], [3.642, 4.814, 10.281], [8.621, 4.365, 13.644], [9.804, 0.37, 7.247], [9.635, 7.433, 9.322], [4.896, 7.964, 5.288], [0.142, 5.61, 7.649], [4.504, 1.344, 8.011], [7.448, 10.473, 12.681], [2.188, 5.42, 12.477], [0.369, 1.413, 7.951], [4.37, 0.25, 5.589], [2.313, 4.627, 13.853], [9.456, 5.36, 5.292], [9.079, 5.852, 14.179], [3.315, 7.041, 8.594], [1.745, 6.631, 11.527], [6.042, 0.18, 11.892], [8.207, 6.273, 7.44], [3.06, 4.377, 6.347], [7.349, 2.369, 7.036], [4.612, 4.204, 16.122], [9.535, 5.263, 23.386], [6.038, 8.07, 23.442], [9.393, 7.845, 18.41], [0.789, 9.221, 23.011], [9.537, 10.513, 23.388], [7.786, 3.97, 23.015], [4.684, 8.524, 18.168], [0.787, 7.751, 21.62], [0.785, 5.226, 21.428], [2.536, 5.263, 23.382], [8.528, 6.729, 16.882], [1.4, 5.259, 15.038], [2.537, 1.387, 21.912], [7.471, 8.639, 18.319], [7.789, 9.22, 23.015], [6.034, 2.82, 23.443], [6.036, 1.384, 21.917], [0.786, 3.971, 23.01], [7.784, 2.499, 21.629], [4.586, 3.389, 17.964], [2.538, 6.637, 21.912], [7.582, 4.413, 19.511], [4.295, 10.476, 21.43], [6.005, 0.522, 19.731], [2.538, 8.073, 23.438], [4.292, 5.227, 21.43], [4.287, 3.971, 23.012], [2.36, 3.832, 19.204], [2.716, 6.403, 19.739], [0.647, 10.535, 19.25], [7.788, 7.75, 21.626], [9.554, 1.158, 19.775], [1.198, 0.836, 14.734], [7.786, 5.224, 21.432], [4.304, 4.84, 19.364], [10.268, 5.946, 16.052], [9.745, 8.009, 13.437], [4.289, 7.751, 21.624], [9.535, 1.385, 21.915], [2.314, 9.107, 19.212], [6.162, 6.104, 19.298], [9.565, 9.2, 19.826], [4.084, 5.974, 17.531], [7.786, 10.474, 21.432], [7.895, -0.012, 19.239], [6.036, 5.261, 23.389], [5.924, 3.65, 20.053], [2.589, 8.927, 16.326], [7.556, 3.915, 17.581], [0.785, 10.476, 21.428], [0.771, 9.695, 15.793], [9.54, 8.072, 23.438], [4.192, 10.139, 19.364], [4.29, 9.221, 23.013], [0.785, 2.5, 21.621], [2.729, 7.537, 18.03], [8.992, 3.279, 14.824], [4.149, 0.614, 17.587], [7.905, 1.016, 17.535], [6.038, 6.634, 21.916], [4.287, 2.501, 21.623], [9.536, 6.636, 21.914], [6.037, 10.511, 23.391], [2.538, 10.513, 23.381], [10.508, 4.305, 17.179], [2.535, 2.823, 23.436], [5.486, 8.005, 15.672], [2.889, 2.237, 18.021], [2.606, 1.07, 19.758], [9.537, 2.822, 23.44], [6.136, 5.571, 16.007], [9.204, 9.92, 14.818], [3.885, 0.277, 14.521], [6.977, 4.476, 13.448], [0.488, 4.837, 19.23], [5.775, 2.736, 15.52], [3.938, 4.584, 14.181], [2.701, 1.387, 13.467], [7.54, 2.487, 16.319], [6.206, 7.101, 17.436], [0.322, 7.827, 15.064], [7.7, 8.229, 13.773], [-0.034, 9.444, 17.558], [1.102, 1.299, 17.496], [2.767, 3.082, 16.188], [9.519, 3.767, 19.719], [6.568, 10.401, 15.219], [6.341, 6.634, 14.172], [0.33, 7.098, 12.091], [4.661, 9.844, 16.005], [9.51, 6.357, 19.733], [5.592, 3.483, 12.249], [0.715, 2.765, 15.748], [0.753, 6.799, 17.694]]}, "run_times": ["melt and quench of 2 cells with the learned potential PET-MAD, 64 runs (167 atoms): 2,313 to 8,141 s each on 4 vCPUs (AMD EPYC, Intel Xeon).", "r²SCAN relaxation, 128 runs (167 atoms): 123 to 738 s each on 16 vCPUs (AMD EPYC, Intel Xeon).", "HSE06 single point, 4 runs (167 atoms): 659 to 696 s each on 16 vCPUs (AMD EPYC)."]}